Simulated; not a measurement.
{"formula": "Ba3V2O8", "space_group": "R-3m", "property": "shifts of the vibrations at Γ with pressure", "method": {"name": "harmonic modes at Γ, from force constants by perturbation theory in r²SCAN, in cells with 2% less and more volume, with the shape and atoms relaxed", "program": "The DFT code, with our own scripts for the modes and their slopes", "known_error": "In our tests on 14 insulators without moments, half of 62 measured slopes, all under 10 cm⁻¹ per GPa, were met within 0.4, and nine in ten within 1.1."}, "notes": ["A Grüneisen parameter is −d ln ν/d ln V, and a slope is that times the frequency over the bulk modulus, both at zero pressure and 0 K.", "Under 50 cm⁻¹ neither a Grüneisen parameter nor a slope counts as a value, since a small error in the forces can change them much.", "In our tests, two codes' Grüneisen parameters differed by up to 0.15 for lines above 170 cm⁻¹, and mostly by up to 0.4 for those from 90 to 150, and none under 90 was compared. For a line near 90 cm⁻¹ that pressure softens fast, they were −5.9 and −4.4.", "Polar modes are taken at their transverse frequencies.", "The remaining notes are on the crystal's structure and ground state.", "In our tests on thirteen oxides of pentavalent V, the gap in r²SCAN was from 13% narrower than the measured one to 30% wider, and more often wider."], "values": {"highest_mode_slope_cm-1_per_GPa": 4.1, "highest_mode_gruneisen_parameter": 0.37, "least_gruneisen_parameter_of_modes_from_50_cm-1": 0.19, "modes": [{"frequency_cm-1": 102, "symmetry": "Eg", "allowed_in": "Raman", "gruneisen_parameter": 2.4, "slope_cm-1_per_GPa": 3.1, "kinetic_energy_and_motion": "Ba 97%"}, {"frequency_cm-1": 107, "symmetry": "A1g", "allowed_in": "Raman", "gruneisen_parameter": 1.5, "slope_cm-1_per_GPa": 2.1, "kinetic_energy_and_motion": "Ba 93%"}, {"frequency_cm-1": 181, "symmetry": "A1g", "allowed_in": "Raman", "gruneisen_parameter": 2.0, "slope_cm-1_per_GPa": 4.7, "kinetic_energy_and_motion": "V 50%, O 43%; shifts VO₄ groups"}, {"frequency_cm-1": 328, "symmetry": "Eg", "allowed_in": "Raman", "gruneisen_parameter": 0.54, "slope_cm-1_per_GPa": 2.3, "kinetic_energy_and_motion": "O 100%; bends VO₄ groups"}, {"frequency_cm-1": 380, "symmetry": "Eg", "allowed_in": "Raman", "gruneisen_parameter": 0.19, "slope_cm-1_per_GPa": 0.9, "kinetic_energy_and_motion": "O 79%, V 21%; bends VO₄ groups"}, {"frequency_cm-1": 420, "symmetry": "A1g", "allowed_in": "Raman", "gruneisen_parameter": 0.54, "slope_cm-1_per_GPa": 2.9, "kinetic_energy_and_motion": "O 91%; bends VO₄ groups"}, {"frequency_cm-1": 794, "symmetry": "Eg", "allowed_in": "Raman", "gruneisen_parameter": 0.58, "slope_cm-1_per_GPa": 5.9, "kinetic_energy_and_motion": "O 64%, V 36%; stretches V–O antisymmetrically"}, {"frequency_cm-1": 846, "symmetry": "A1g", "allowed_in": "Raman", "gruneisen_parameter": 0.41, "slope_cm-1_per_GPa": 4.4, "kinetic_energy_and_motion": "O 64%, V 36%; stretches V–O antisymmetrically"}, {"frequency_cm-1": 861, "symmetry": "A1g", "allowed_in": "Raman", "gruneisen_parameter": 0.46, "slope_cm-1_per_GPa": 5.1, "kinetic_energy_and_motion": "O 100%; stretches V–O symmetrically"}, {"frequency_cm-1": 872, "symmetry": "A2u", "allowed_in": "infrared", "gruneisen_parameter": 0.37, "slope_cm-1_per_GPa": 4.1, "kinetic_energy_and_motion": "O 94%; stretches V–O"}], "other_modes_as_cm-1_and_gruneisen_parameter": [[95, 5.7], [103, 3.7], [117, 3.6], [128, 2.6], [136, 1.9], [162, 2.9], [166, 1.5], [169, 1.5], [346, 0.23], [358, 0.43], [377, 0.39], [799, 0.56], [823, 0.51]], "bulk_modulus_GPa": 78, "percent_change_of_axes_for_1_percent_of_volume": {"a": 0.4, "c": 0.2}}, "structure": {"cell": {"a": 5.79, "c": 21.345}, "sites": [["Ba", "3a", 0, 0, 0], ["Ba", "6c", 0, 0, 0.2051], ["V", "6c", 0, 0, 0.4072], ["O", "6c", 0, 0, 0.3277], ["O", "18h", 0.161, 0.839, 0.5657]], "relaxed_in": "r²SCAN", "starting_structure": "a measured one from the Crystallography Open Database"}, "ground_state": {"method": "r²SCAN", "program": "dft", "energy_above_hull_meV_per_atom": 0, "magnetic_order": "none"}, "notes_on_the_results": {"notes": ["A separate calculation of its harmonic spectrum, by frozen waves, found no imaginary mode at its own wavevectors."]}, "run_times": {"this_property": ["r²SCAN relaxation in a fixed cell, 5 runs (13 atoms, 196 k-points): from 4 s (1 step) to 18 s (7 steps) on 16 vCPUs (AMD EPYC), summing to 51 s.", "r²SCAN DFPT Γ-point phonons with their ground state, 3 runs (13 atoms, 4×4×4 k-mesh): 3.3 min each on 16 vCPUs, summing to 9.9 min.", "Together these used 2.9 vCPU-hours."]}}